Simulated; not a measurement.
{"formula": "Sc3Ni6Ge2", "space_group": "Im-3m", "property": "relaxed structure and formation energy", "method": {"name": "r²SCAN", "program": "dft", "known_error": "On alloys and other crystals with few anions or none in our tests, it missed measured formation enthalpies by 0.05 eV per atom and volumes by 1.5% on average. Its competing phases and elements may have used any of our builds. Put on one zero, their energies agreed within 0.13 meV per atom in nine of ten, but about one magnetic run in fifty ended in another state."}, "notes": ["A learned potential took the relaxation's first steps, and DFT finished it. No distortion of lower symmetry was looked for, except any that an order of spins or orbitals brings, so the crystal may be unstable against one.", "The hull is built from a list of measured and predicted phases of these elements, in the same method. Most of those were relaxed by a learned potential and then loosely by DFT, which in a few left the potential's cell as it was.", "In our tests the cohesive energies of 22 transition metals missed by 0.4 eV per atom on average, and a compound carries its elements' errors in proportion.", "The states at the Fermi level are averaged over about 0.1 eV.", "The formation energy is relative to hcp Sc (ferromagnetic in r²SCAN, unlike the real metal; the moments lower that metal by about 40 meV per Sc atom), ferromagnetic fcc Ni and diamond Ge.", "Our list of phases has no other structure of this formula, so none was compared."], "structure": {"cell": {"a": 8.507}, "sites": [["Sc", "12e", 0.285, 0, 0], ["Ni", "24h", 0, 0.3394, 0.3394], ["Ge", "8c", 0.25, 0.25, 0.25]], "relaxed_in": "r²SCAN", "before_relaxation": {"source": "a calculated one from the Alexandria database", "space_group": "Im-3m", "cell": {"a": 8.579}, "sites": [["Sc", "12e", 0.2821, 0, 0], ["Ni", "24h", 0, 0.341, 0.341], ["Ge", "8c", 0.25, 0.25, 0.25]]}}, "values": {"formation_energy_eV_per_atom": -0.598, "energy_above_hull_meV_per_atom": 20, "cohesive_energy_eV_per_atom": 4.94, "band_gap_eV": 0.0, "states_at_fermi_level_per_eV_per_atom": 0.53, "unenhanced_sommerfeld_coefficient_mJ_per_K2_per_mol_of_atoms": 1.24, "density_g_per_cm3": 6.82, "volume_Å3_per_atom": 13.99, "magnetic_order": "none", "dimensions_of_bonding": 3, "is_polar": false, "nearest_neighbours_Å": {"Ni–Ge": 2.38, "Sc–Ni": 2.66}, "neighbours": {"Sc": "8 Ni (4 at 2.66 and 4 at 2.92 Å), 4 Ge at 3.02 Å and 4 Sc at 3.43 Å", "Ni": "2 Ge at 2.38 Å, 6 Ni (4 at 2.46 and 2 at 2.73 Å) and 4 Sc (2 at 2.66 and 2 at 2.92 Å)", "Ge": "6 Ni at 2.38 Å and 6 Sc at 3.02 Å [icosahedron]"}, "lowest_mixture_of_other_formulas": [{"formula": "ScNi3", "space_group": "R-3m", "share_of_atoms": 0.394, "formation_energy_eV_per_atom": -0.401, "structure_is_by_analogy": true}, {"formula": "ScNiGe", "space_group": "Pnma", "share_of_atoms": 0.386, "formation_energy_eV_per_atom": -0.849, "structure_is_from": "the Materials Project"}, {"formula": "Sc6Ni16Ge7", "space_group": "Fm-3m", "share_of_atoms": 0.22, "formation_energy_eV_per_atom": -0.6, "structure_is_from": "the Materials Project"}], "energy_above_that_mixture_meV_per_atom": 20}, "notes_on_the_results": {"notes": ["The relaxed crystal is itself among the listed phases, one from Alexandria.", "No lower state came from starting with parallel or opposed spins."]}, "run_times": {"relaxation_and_ground_state": ["The learned potential PET-OMat, first guess at the structure, which DFT may not use (22 atoms): 10 s on 4 vCPUs (AMD EPYC).", "r²SCAN single point, 7 runs: from 8 s (22 atoms, 108 k-points, light settings) to 45 s (44 atoms, 54 k-points, spin-polarised, light settings) on 4 vCPUs, summing to 2.3 min.", "r²SCAN single point, 5 runs (22 atoms, 5×5×5 k-mesh, spin-polarised, light settings): 6 to 31 s each on 16 vCPUs, summing to 1.8 min.", "r²SCAN relaxation (22 atoms, 5×5×5 k-mesh, 5 steps): 14 s on 16 vCPUs (Intel Xeon).", "r²SCAN single point with band energies (22 atoms, 6×6×6 k-mesh, bands at 47 k-points): 42 s on 4 vCPUs (Intel Xeon).", "Together these used 45 vCPU-minutes."]}}